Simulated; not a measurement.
{"formula": "ScCo2Ga3", "space_group": "P6/mmm", "property": "relaxed structure and formation energy", "method": {"name": "r²SCAN", "program": "dft", "known_error": "On magnetic metals in our tests, it missed measured formation enthalpies by 0.08 eV per atom and volumes by 2% on average. Its competing phases and elements may have used any of our builds. Put on one zero, their energies agreed within 0.13 meV per atom in nine of ten, but about one magnetic run in fifty ended in another state."}, "notes": ["A learned potential took the relaxation's first steps, and DFT finished it. No distortion of lower symmetry was looked for, except any that an order of spins or orbitals brings, so the crystal may be unstable against one.", "The hull is built from a list of measured and predicted phases of these elements, in the same method. Most of those were relaxed by a learned potential and then loosely by DFT, which in a few left the potential's cell as it was.", "In our tests the cohesive energies of 22 transition metals missed by 0.4 eV per atom on average, and a compound carries its elements' errors in proportion.", "The states at the Fermi level are averaged over about 0.1 eV.", "The formation energy is relative to hcp Sc (ferromagnetic in r²SCAN, unlike the real metal; the moments lower that metal by about 40 meV per Sc atom), ferromagnetic fcc Co (lower in r²SCAN than its usual form) and α-Ga.", "r²SCAN puts the magnetic metals Cr, Fe and Co too low in energy beside many of their compounds, so one that has been made can seem unstable, most of all where that element is among its competing phases. In our tests, the formation energies of CoSb, Co₂P, Zr₂Co, HfCo₂, FeGe, FeSi and Cr₃Si lay about 0.1 to 0.2 eV per atom above measured ones, but those of Pt's alloys with Cr or Fe (CrPt₃, FePt, FePt₃ and Fe₃Pt) lay about as far below.", "r²SCAN can give a metal moments that are too large, or that the real one lacks, and can choose the wrong order."], "structure": {"cell": {"a": 5.092, "c": 3.899}, "sites": [["Sc", "1a", 0, 0, 0], ["Co", "2c", "1/3", "2/3", 0], ["Ga", "3g", 0.5, 0, 0.5]], "relaxed_in": "r²SCAN", "before_relaxation": {"source": "a calculated one from the Alexandria database", "space_group": "P6/mmm", "cell": {"a": 5.143, "c": 3.902}, "sites": [["Sc", "1a", 0, 0, 0], ["Co", "2c", "1/3", "2/3", 0], ["Ga", "3g", 0.5, 0, 0.5]]}}, "values": {"formation_energy_eV_per_atom": -0.316, "energy_above_hull_meV_per_atom": 106, "cohesive_energy_eV_per_atom": 3.98, "band_gap_eV": 0.0, "states_at_fermi_level_per_eV_per_atom": 0.65, "unenhanced_sommerfeld_coefficient_mJ_per_K2_per_mol_of_atoms": 1.53, "density_g_per_cm3": 7.06, "volume_Å3_per_atom": 14.59, "magnetic_order": "ferrimagnetic", "kind_of_order_is_decided_in_this_method": true, "net_moment_μB_per_formula_unit": 0.46, "dimensions_of_bonding": 3, "is_polar": false, "nearest_neighbours_Å": {"Co–Ga": 2.44, "Sc–Co": 2.94}, "neighbours": {"Sc": "6 Co at 2.94 Å and 12 Ga at 3.21 Å", "Co": "6 Ga at 2.44 Å, 3 Sc at 2.94 Å and 3 Co at 2.94 Å", "Ga": "4 Co at 2.44 Å, 4 Ga at 2.55 Å and 4 Sc at 3.21 Å [icosahedron]"}, "shortest_distances_of_other_pairs_Å": {"Sc–Sc": 3.9}, "lowest_mixture_of_other_formulas": [{"formula": "ScCo6Ga6", "space_group": "Immm", "share_of_atoms": 0.624, "formation_energy_eV_per_atom": -0.296, "structure_is_by_analogy": true}, {"formula": "Sc3CoGa5", "space_group": "P-62m", "share_of_atoms": 0.341, "formation_energy_eV_per_atom": -0.651, "structure_is_by_analogy": true}, {"formula": "Sc2Co3Ga9", "space_group": "Cmcm", "share_of_atoms": 0.035, "formation_energy_eV_per_atom": -0.427, "structure_is_by_analogy": true}], "energy_above_that_mixture_meV_per_atom": 106}, "notes_on_the_results": {"notes": ["Another structure of this formula, one from Alexandria in space group Cmcm, lies 31 meV per atom below the crystal. That structure has a formation energy of −0.347 eV per atom and 14.5 Å³ per atom, and is listed with 12 atoms in its primitive cell. On its own mesh of k-points, that structure's gap is zero in r²SCAN."]}, "run_times": {"relaxation_and_ground_state": ["The learned potential PET-OMat, first guess at the structure, which DFT may not use (6 atoms): 6 s on 4 vCPUs (Intel Xeon).", "r²SCAN single point, 7 runs (6 atoms, spin-polarised): from 13 s (150 k-points) to 60 s (1,300 k-points) on 4 vCPUs (Intel Xeon), summing to 3.6 min.", "r²SCAN relaxation (6 atoms, 640 k-points, spin-polarised, 5 steps): 40 s on 16 vCPUs (AMD EPYC).", "r²SCAN single point, 7 runs (light settings): from 4 s (6 atoms, 441 k-points) to 66 s (12 atoms, 240 k-points, spin-polarised) on 4 vCPUs, summing to 3.8 min.", "r²SCAN single point (12 atoms, 700 k-points, spin-polarised): 16 s on 16 vCPUs (AMD EPYC).", "r²SCAN relaxation, 3 runs (12 atoms, spin-polarised): from 11 s to 26 s (both of those: 210 k-points, 5 steps) on 16 vCPUs, summing to 59 s.", "r²SCAN single point with band energies (12 atoms, 700 k-points, bands at 129 k-points, spin-polarised): 37 s on 16 vCPUs (Intel Xeon).", "Together these used 71 vCPU-minutes."]}}